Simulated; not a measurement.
{"formula": "Ba2CaCu2", "space_group": "P4/mbm", "property": "plasma frequency and Fermi velocity", "method": {"name": "r²SCAN", "program": "The DFT code and BoltzTraP2 26.3.1", "known_error": "In our tests on 28 metals, its plasma frequencies missed the measured ones by 13% in the median and were mostly too high, most of all in the magnets Fe and FeSn, at 1.7 and 2.6 times the measured."}, "notes": ["BoltzTraP2 interpolated the bands from 420 irreducible k-points. The sums over the Fermi surface are at 300 K, without spin–orbit coupling. The plasma frequency is Drude's, unscreened. All electrons are taken to have one mean free path λ, which isn't calculated. Correlations that make electrons heavier are left out."], "structure": {"cell": {"a": 8.458, "c": 4.709}, "sites": [["Ba", "4g", 0.173, 0.673, 0], ["Ca", "2b", 0, 0, 0.5], ["Cu", "4h", 0.3951, 0.8951, 0.5]], "relaxed_in": "r²SCAN", "starting_structure": "a calculated one from the Alexandria database"}, "values": {"plasma_frequency_eV": 2.4, "rms_fermi_velocity_1e5_m_per_s": 3.64, "resistivity_times_mean_free_path_1e-16_ohm_m2": 32.2, "lowest_plasma_frequency_eV": 2.37, "highest_plasma_frequency_eV": 2.41, "resistivity_times_mean_free_path_along_best_axis_1e-16_ohm_m2": 31.6, "resistivity_times_mean_free_path_along_worst_axis_1e-16_ohm_m2": 33.5}, "ground_state": {"method": "r²SCAN", "program": "dft", "energy_above_hull_meV_per_atom": 106, "magnetic_order": "none"}, "notes_on_the_results": {"notes": ["The plasma frequency is 2.41 eV in the ab plane and 2.37 along c, with a root mean square of 2.40. On their own k-mesh, these sums have 0.56 states per eV and atom at the Fermi level.", "The resistivity times λ is 31.6 × 10⁻¹⁶ Ω m² in the ab plane and 33.5 along c, with a harmonic mean of 32.2."]}, "run_times": {"this_property": ["r²SCAN single point with band energies (10 atoms, 160 k-points, bands at 36 k-points): 25 s on 4 vCPUs (AMD EPYC).", "r²SCAN single point with band energies, 6 runs (10 atoms, 160 k-points): from 10 s (bands at 80 k-points) to 28 s (bands at 320 k-points) on 16 vCPUs (AMD EPYC), summing to 2.0 min.", "BoltzTraP2, band interpolation and Boltzmann transport, 4 runs (10 atoms, 8 bands): from 3 s (36 irreducible k-points) to 3 s (420 irreducible k-points) on 4 vCPUs (AMD EPYC), summing to 12 s.", "Together these used 34 vCPU-minutes."]}}